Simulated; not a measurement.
{"formula": "BiGeF5", "space_group": "P1", "property": "surface energy and band edges", "of": {"face": "(1 1 0)", "terminations": ["F, with F at 0.60 Å and F at 0.83 Å beneath it as cut", "F, with F at 0.14 Å and F at 1.23 Å beneath it as cut"]}, "method": {"name": "r²SCAN on a slab", "program": "dft"}, "notes": ["The cut parts a slightly buckled plane of atoms, and a face that ends in the whole plane can have very different values.", "The cut breaks 4.8 Bi–F (2.40 to 2.45 Å) and 1.6 Ge–F (1.95 Å) bonds per nm², for the two new faces together.", "The slab's two sides differ, so its energy and stress are their means, and any pair of numbers is in the order of the terminations.", "The slab is bare and stoichiometric. A learned potential (PET-OMat) chose its cut.", "The values leave out spin–orbit coupling.", "The remaining notes are on the crystal's structure and ground state.", "Without spin–orbit coupling, the gap in r²SCAN of a compound of Pb, Bi or Po can be far wider than the real one, as it is in PbTe and Bi₂Te₃.", "With spin–orbit coupling a gap in r²SCAN is usually too narrow, so it needn't be nearer the real one than the gap without."], "caution": "Some of these results are doubtful; see the notes after them.", "structure": {"cell": {"a": 4.938, "b": 6.8, "c": 7.163, "alpha": 97.31, "beta": 107.9, "gamma": 93.8}, "sites": [["Bi", "1a", 0, 0, 0], ["Bi", "1a", 0.4874, 0.4942, 0.0231], ["Ge", "1a", 0.1819, 0.736, 0.4634], ["Ge", "1a", 0.7424, 0.2378, 0.561], ["F", "1a", 0.0941, 0.2777, 0.7887], ["F", "1a", 0.1046, 0.9684, 0.3376], ["F", "1a", 0.0682, 0.8384, 0.6738], ["F", "1a", 0.1177, 0.6597, 0.0518], ["F", "1a", 0.3078, 0.3032, 0.1862], ["F", "1a", 0.5937, 0.4268, 0.6988], ["F", "1a", 0.6308, 0.0429, 0.6954], ["F", "1a", 0.6102, 0.8367, 0.9966], ["F", "1a", 0.7506, 0.2293, 0.0717], ["F", "1a", 0.7841, 0.6256, 0.3326]], "relaxed_in": "r²SCAN", "starting_structure": "a calculated one from the Alexandria database", "slab": {"atoms": 84, "thickness_A": 21.9, "surface_cell": {"a": 7.16, "b": 8.66, "gamma": 94.3}}}, "values": {"mean_surface_energy_J_per_m2": null, "ionisation_energy_eV": null, "electron_affinity_eV": null}, "ground_state": {"method": "r²SCAN", "program": "dft", "energy_above_hull_meV_per_atom": 47, "magnetic_order": "none"}, "notes_on_the_results": {"notes": ["As cut, the slab has an electric field inside, from a polar cut or from charge that passes between its sides, and it wasn't relaxed. Another termination of this face needn't have one. Such a field tilts a slab's levels, and makes its energy depend on its thickness. So its figures are unreliable, and none is given as a value.", "The remaining notes are on the crystal's structure and ground state.", "The crystal's relaxation moved far from the starting structure."], "on_the_method": {"known_error": "None applies, since it gives no value."}}, "run_times": {"this_property": ["The learned potential PET-OMat, first guess at the structure, which DFT may not use (14 atoms): 7 s on 4 vCPUs (AMD EPYC).", "The learned potential PET-OMat, screening and relaxations of candidate slabs, 6 runs (at most 128 atoms): from 2.4 min (1 face) to 9.9 min (14 faces) on 16 vCPUs, summing to 25 min.", "r²SCAN single point, 28 runs: from 11 s (28 atoms, 45 k-points) to 14 min (168 atoms, 28 k-points, cell with vacuum) on 16 vCPUs, summing to 62 min.", "r²SCAN single point, 6 runs (14 atoms): from 15 s (48 k-points) to 26 s (75 k-points) on 4 vCPUs, summing to 2.0 min.", "r²SCAN single point with band energies, 2 runs (14 atoms, bands at 1 k-point): 10 s (24 k-points) and 13 s (40 k-points) on 4 vCPUs (Intel Xeon).", "HSE06 single point with band energies (14 atoms, 24 k-points, bands at 3 k-points): 15 s on 16 vCPUs (AMD EPYC).", "Together these used 23 vCPU-hours.", "These runs were for 9 cuts of its faces together."]}}